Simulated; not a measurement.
{"formula": "BaNb2O6", "space_group": "Pbam", "property": "large polarons", "method": {"name": "r²SCAN, by Fröhlich's model and Feynman's solution of it, from the band masses, the Born charges and the vibrations at Γ", "program": "dft", "known_error": "In our tests on six simple semiconductors and halides, the electrons' coupling lay within 20% of the value that follows from measurements in five (listed by Devreese, arXiv:cond-mat/0004497) and was half of it in CuCl (whose measured phonon we took from memory), and holes, edges of d or f bands and compounds of Pb, Bi or Po weren't tested."}, "notes": ["Masses are in electron masses, at the polar phonons' energy from each band edge, and α is the Fröhlich coupling. The model leaves out short-range forces, which can trap a carrier whatever its α.", "Here k is in the reciprocal vectors of the cell that is given.", "The remaining notes are on the crystal's structure and ground state.", "A measured crystal that otherwise matches it is reported with a distortion to a lower symmetry, which the calculated one lacks.", "In a wide-gap oxide of Ti, V, Nb, Ta, Mo or W, the gap in r²SCAN is typically 0 to 15% below the measured edge of absorption, by our tests."], "values": {"electron_frohlich_coupling": 3.27, "electron_polaron_binding_meV": 235, "electron_polaron_mass_m_e": 2.9, "hole_frohlich_coupling": null, "hole_polaron_binding_meV": null, "hole_polaron_mass_m_e": null, "mean_longitudinal_polar_phonon_meV": 71}, "structure": {"cell": {"a": 6.13, "b": 10.47, "c": 3.897}, "sites": [["Ba", "2a", 0, 0, 0], ["Nb", "4h", 0.0447, 0.3483, 0.5], ["O", "4g", 0.0925, 0.3483, 0], ["O", "4h", 0.1136, 0.8048, 0.5], ["O", "4h", 0.1955, 0.5397, 0.5]], "relaxed_in": "r²SCAN", "starting_structure": "a measured one from the Crystallography Open Database"}, "ground_state": {"method": "r²SCAN", "program": "dft", "energy_above_hull_meV_per_atom": 0, "magnetic_order": "none"}, "notes_on_the_results": {"notes": ["ε∞ is 4.86 and ε₀ is 95.5, and 1/ε∞ − 1/ε₀, as a mean over directions, is 0.191. The longitudinal polar modes that screen most lie between 32 and 104 meV. One mean stands for them only roughly.", "Electrons, at Γ: the conductivity mass is 1.1, and α uses ⟨√m⟩² = 1.4. Summed over the polar modes, α is 3.27, and with a mean phonon of 69 meV the length √(ħ/2mω) is 6.4 Å. The polaron is bound by 235 meV, and its mass is 2.9. With the band's anisotropy, the coupling is taken to add to the polaron's mass as α = 4.19 would in a round band. By direction and band, the masses run from about 0.45 to 3.3 or more, so one mass stands for them only roughly.", "Holes, at the zone-boundary point k = (0, 0, 0.5): the conductivity mass is 1.9, and α uses ⟨√m⟩² = 2.4. Summed over the polar modes, α is 4.29, and with a mean phonon of 69 meV the length √(ħ/2mω) is 4.8 Å. The polaron is bound by 315 meV, and its mass is 7.0. With the band's anisotropy, the coupling is taken to add to the polaron's mass as α = 4.86 would in a round band. By direction and band, the masses run from about 1.0 to 7.7 or more, so one mass stands for them only roughly. So heavy a carrier, with so short a length, may really be a small polaron, which this model doesn't describe. None of these numbers for the holes counts as a value, since in r²SCAN another valley, or a flat stretch of the band, lies within 0.05 eV of their edge, and the model leaves that out.", "The remaining notes are on the crystal's structure and ground state.", "The crystal's relaxation began in space group P2_1/c with 18 atoms in the primitive cell, and ended within 0.03 Å of the higher symmetry of space group Pbam."]}, "run_times": {"this_property": ["r²SCAN DFPT Γ-point phonons, permittivity and Born charges with their ground state (18 atoms, 36 k-points, 360-point k-mesh for the field's response in a reduced basis): 5.0 min on 16 vCPUs (AMD EPYC).", "r²SCAN single point with band energies, 2 runs (18 atoms, 36 k-points, bands at 105 k-points): 8 to 14 s each on 16 vCPUs.", "r²SCAN single point with band energies, 3 runs (18 atoms, 36 k-points): from 14 s (bands at 15 k-points) to 18 s (bands at 24 k-points) on 4 vCPUs (Intel Xeon), summing to 46 s.", "Together these used 90 vCPU-minutes."]}}